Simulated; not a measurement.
{"formula": "KCr3S5", "space_group": "C2/m", "property": "band gap", "method": {"name": "HSE06, without phonons or spin–orbit coupling", "program": "dft", "known_error": "In our tests on 44 magnetic insulators of 3d metals, HSE06 missed the measured gap, mostly an edge of absorption, by 0.7 eV on average, and was usually too wide."}, "notes": ["Whether the gap is direct is judged in the zone of the magnetic cell, which is twice as large as the crystal's primitive cell and folds its bands.", "HSE06 can open a false gap in a magnetic chalcogenide, pnictide or intermetallic compound of V, Cr, Fe, Co or Ni that is really a metal, or make a real gap far too wide: in one of our tests three times the measured one.", "The remaining notes are on the crystal's structure and ground state.", "r²SCAN can choose the wrong magnetic order, or give one to a crystal that really has none."], "caution": "The crystal's structure or ground state is in some doubt; see the notes after the results.", "values": {"band_gap_eV": 2.08, "gap_type": "indirect", "least_direct_gap_eV": 2.35}, "structure": {"cell": {"a": 19.297, "b": 3.523, "c": 12.169, "beta": 123.39}, "sites": [["K", "4i", 0.2463, 0, 0.327], ["Cr", "2a", 0, 0, 0], ["Cr", "2c", 0, 0, 0.5], ["Cr", "4i", 0.3368, 0, 0.1119], ["Cr", "4i", 0.4827, 0, 0.7273], ["S", "4i", 0.0737, 0, 0.8909], ["S", "4i", 0.0959, 0, 0.4234], ["S", "4i", 0.2433, 0, 0.8827], ["S", "4i", 0.4176, 0, 0.8455], ["S", "4i", 0.4251, 0, 0.3494]], "relaxed_in": "r²SCAN", "starting_structure": "a calculated one from the Materials Project"}, "ground_state": {"method": "r²SCAN", "program": "dft", "energy_above_hull_meV_per_atom": 0, "band_gap_eV": 1.34, "magnetic_order": "antiferromagnetic"}, "notes_on_the_results": {"notes": ["The remaining notes are on the crystal's structure and ground state.", "In its magnetic order, a distortion shifts atoms by up to 0.04 Å, which is averaged out in the structure that is given."]}, "run_times": {"this_property": ["HSE06 single point with band energies (36 atoms, 12 k-points, bands at 5 k-points, spin-polarised): 3.0 min on 32 vCPUs (AMD EPYC)."]}}